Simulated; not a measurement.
{"material": "amorphous Ta₇₉Si₂₁ oxide", "family": "amorphous high-κ oxides", "design": {"base": "Ta", "second": "Si", "second_percent": 21, "third": null, "third_percent": 0, "fourth": null, "fourth_percent": 0, "nitrogen": 0}, "nominal_atomic_percent": {"O": 70.54, "Si": 6.19, "Ta": 23.27}, "method": "One cell of this glass, which learned potentials quenched from the melt and DFT then relaxed. One cell's values scatter about the glass's. Springs kept the hot anions from pairing. So fast a quench leaves more disorder than a real glass has, and the composition may really crystallise or unmix. VASP then calculated the cells in r²SCAN+rVV10 at one k-point, without spin. A cell counts as relaxed if no force is over 0.15 eV/Å. A learned potential proposes how the ions follow a strain or a field, and directions in which it slides are pinned. That can leave one cell's modulus a fifth too high. The moduli are Voigt's averages, an upper bound. Neighbours are counted within 1.32 times the cation's usual distance to its three nearest anions, and their means are over the cations. The mean bond length averages each kind of bond's median. The formation energy is from the elements' crystals and molecules, whose runs had their own cutoff and k-meshes, with no correction. The electrons' responses are plain r²SCAN's. The spectrum is of independent electrons on a finer mesh, with the empty bands raised by HSE06's shift. Tauc's line is fitted where α is 30,000 to 200,000 per cm, and no gap is given where it ends well below the cells' lowest transitions. The index is at 633 nm, from ε∞ in a finite field, with that spectrum's dispersion.", "check_against_measurements": {"summary": "Against measurements on dense films and bulk glasses of oxides and oxynitrides, this method's mean error, and its root-mean-square error in a change, were: density 1% low and 5% (45 cases); Young's modulus 18% low and 21% (29 cases); index 1% high and 3% (34 cases); dielectric constant κ 3% low and 37% (76 cases); Tauc gap 13% low and 23% (31 cases, and 1 with no value). Over amorphous materials of all sorts, they were 1% high and 2% for 50 bond lengths, and 1% high and 13% for 53 coordination numbers. No formation energy or thermal conductivity was compared.", "properties": {"density": {"bar": "met", "least_change_taken_as_resolved": "12%"}, "Young's modulus": {"bar": "missed, with an error in a change of 21% (23% among films), against a bar of 11% and 64% for predicting no change", "least_change_taken_as_resolved": "26%"}, "refractive index": {"bar": "missed, with an error in a change of 4.1% among films, against a bar of 3.5% and 19% for predicting no change", "least_change_taken_as_resolved": "7%"}, "dielectric constant κ": {"bar": "missed, with an error in a change of 37% (45% among films), against a bar of 15% and 90% for predicting no change", "least_change_taken_as_resolved": "57%"}, "Tauc gap": {"bar": "missed, with an error in a change of 23%, against a bar of 9% and 39% for predicting no change", "least_change_taken_as_resolved": "26%"}, "mean bond length": {"bar": "missed, with an error in a change of 2.7% among films, against a bar of 2% and 22% for predicting no change", "least_change_taken_as_resolved": "4%"}, "mean coordination number": {"bar": "missed, with an error in a change of 13% (15% among films), against a bar of 10% and 69% for predicting no change", "least_change_taken_as_resolved": "17%"}}}, "atoms_in_the_cell": {"O": 72, "Si": 6, "Ta": 24}, "density_g_per_cm3": 6.677, "youngs_modulus_gpa": 79.717, "mean_coordination": 5.133, "mean_bond_length_angstrom": 1.891, "formation_energy_ev_per_atom": -2.985, "bulk_modulus_gpa": 51.002, "shear_modulus_gpa": 32.157, "failures": [], "structure_from_the_learned_potential": {"cubic_cell_side_angstrom": 11.262, "positions_angstrom": {"O": [[3.199, 8.018, 1.121], [0.434, 2.141, 10.311], [0.91, 10.086, 3.643], [8.116, 0.468, 1.198], [3.617, 9.601, 3.63], [10.861, 11.205, 1.226], [2.929, 0.516, 5.013], [9.728, 4.954, 5.008], [9.44, 2.257, 6.444], [8.834, 2.682, 4.045], [5.088, 5.942, 1.356], [6.315, 9.246, 8.065], [1.011, 5.653, 0.909], [0.703, 10.834, 9.99], [8.651, 10.447, 8.211], [2.873, 0.923, 10.667], [4.71, 1.911, 7.122], [3.186, 9.744, 8.599], [0.72, 8.495, 8.582], [4.104, 5.288, 6.154], [0.068, 1.234, 4.969], [0.518, 4.324, 9.274], [2.386, 10.816, 1.407], [4.557, 10.256, 6.206], [6.465, 9.928, 4.399], [10.167, 6.967, 11.243], [4.813, 6.733, 3.855], [5.057, 7.565, 6.177], [2.865, 3.025, 4.989], [6.705, 3.344, 6.009], [2.482, 3.414, 7.757], [10.285, 6.599, 7.454], [8.189, 0.132, 5.744], [7.781, 6.3, 1.418], [3.095, 4.284, 2.654], [4.504, 7.086, 8.586], [0.599, 3.549, 3.765], [7.911, 7.001, 4.006], [9.891, 1.368, 8.784], [2.977, 4.264, 10.985], [10.426, 6.421, 2.58], [6.091, 8.268, 2.137], [0.597, 9.852, 6.572], [8.952, 9.939, 3.628], [4.776, 9.864, 0.061], [5.707, 1.405, 4.529], [2.193, 7.558, 3.647], [6.458, 4.579, 3.534], [6.852, 2.328, 2.299], [0.284, 3.724, 6.573], [4.197, 2.254, 1.336], [9.27, 4.121, 8.319], [8.178, 5.703, 9.99], [5.949, 3.727, 0.184], [1.325, 2.449, 1.257], [7.209, 6.068, 7.103], [10.381, 4.013, 0.109], [1.512, 5.93, 7.463], [8.21, 8.867, 6.175], [8.692, 9.034, 0.68], [10.945, 7.658, 5.238], [6.397, 7.648, 10.666], [4.971, 0.04, 2.392], [2.537, 8.006, 6.346], [8.407, 2.562, 10.618], [2.032, 5.431, 4.777], [7.048, 1.817, 8.116], [1.796, 0.687, 7.321], [5.808, 0.943, 10.904], [0.549, 8.319, 1.535], [5.593, 4.152, 8.241], [8.461, 7.902, 8.791]], "Si": [[1.158, 4.382, 7.77], [2.131, 4.058, 3.94], [6.032, 2.855, 7.383], [11.22, 6.857, 1.182], [7.924, 9.076, 7.808], [7.975, 9.991, 4.97]], "Ta": [[1.436, 10.288, 8.407], [3.341, 6.805, 5.012], [5.284, 5.894, 7.425], [1.17, 11.049, 5.144], [5.057, 8.125, 0.646], [4.849, 10.905, 4.26], [2.969, 2.045, 6.562], [8.234, 7.216, 11.169], [10.471, 3.074, 5.07], [4.238, 0.388, 0.669], [1.019, 3.908, 0.075], [4.233, 4.122, 1.063], [8.706, 5.942, 8.209], [6.949, 2.816, 4.125], [6.95, 2.156, 0.444], [8.585, 0.962, 7.467], [9.218, 10.442, 1.745], [1.166, 0.734, 0.283], [2.174, 8.962, 2.421], [4.579, 8.914, 7.451], [9.724, 6.61, 4.263], [9.999, 3.038, 9.717], [6.382, 6.375, 2.874], [0.65, 7.556, 6.96]]}}, "structure_relaxed_by_dft": {"cubic_cell_side_angstrom": 11.209, "positions_angstrom": {"O": [[3.142, 7.974, 1.121], [0.478, 2.143, 10.275], [0.873, 10.02, 3.655], [8.017, 0.431, 1.27], [3.583, 9.507, 3.664], [10.795, 11.2, 1.284], [2.903, 0.504, 4.978], [9.687, 4.975, 4.992], [9.347, 2.28, 6.368], [8.796, 2.708, 3.967], [5.068, 5.928, 1.295], [6.287, 9.201, 8.052], [1.032, 5.65, 0.932], [0.607, 10.769, 10.009], [8.63, 10.405, 8.216], [2.842, 0.853, 10.588], [4.714, 1.883, 7.118], [3.15, 9.738, 8.599], [0.723, 8.449, 8.593], [4.079, 5.279, 6.132], [0.045, 1.236, 4.943], [0.531, 4.309, 9.224], [2.371, 10.761, 1.432], [4.542, 10.252, 6.207], [6.431, 9.841, 4.399], [10.141, 6.902, 11.132], [4.777, 6.726, 3.809], [5.026, 7.553, 6.161], [2.906, 3.008, 4.95], [6.668, 3.331, 5.984], [2.498, 3.394, 7.707], [10.245, 6.572, 7.423], [8.142, 0.119, 5.728], [7.757, 6.284, 1.41], [3.118, 4.254, 2.615], [4.431, 7.083, 8.578], [0.619, 3.538, 3.725], [7.84, 7.029, 4.001], [9.959, 1.376, 8.668], [2.987, 4.254, 10.895], [10.349, 6.423, 2.56], [6.013, 8.257, 2.086], [0.526, 9.814, 6.599], [8.93, 9.825, 3.644], [4.706, 9.759, 11.189], [5.67, 1.389, 4.475], [2.116, 7.502, 3.63], [6.409, 4.59, 3.515], [6.79, 2.368, 2.267], [0.291, 3.71, 6.529], [4.199, 2.209, 1.261], [9.235, 4.074, 8.252], [8.124, 5.626, 9.939], [5.948, 3.693, 0.108], [1.351, 2.448, 1.273], [7.158, 6.048, 7.056], [10.346, 4.001, 0.113], [1.535, 5.916, 7.419], [8.194, 8.795, 6.183], [8.675, 8.978, 0.663], [10.904, 7.673, 5.216], [6.38, 7.597, 10.575], [4.945, 11.186, 2.357], [2.534, 8.032, 6.337], [8.422, 2.451, 10.577], [2.049, 5.409, 4.75], [7.052, 1.835, 8.129], [1.771, 0.672, 7.273], [5.8, 0.879, 10.794], [0.496, 8.324, 1.504], [5.569, 4.14, 8.237], [8.438, 7.851, 8.789]], "Si": [[1.176, 4.365, 7.718], [2.157, 4.037, 3.911], [6.019, 2.846, 7.377], [11.158, 6.838, 1.164], [7.898, 9.036, 7.811], [7.94, 9.909, 4.973]], "Ta": [[1.384, 10.264, 8.426], [3.331, 6.817, 4.985], [5.237, 5.88, 7.422], [1.135, 10.995, 5.157], [4.995, 8.013, 0.591], [4.822, 10.832, 4.246], [2.982, 2.013, 6.519], [8.21, 7.185, 11.072], [10.417, 3.092, 5.017], [4.235, 0.326, 0.627], [1.04, 3.912, 0.087], [4.25, 4.088, 1.02], [8.657, 5.887, 8.16], [6.909, 2.822, 4.094], [6.922, 2.098, 0.42], [8.57, 0.969, 7.437], [9.174, 10.371, 1.769], [1.152, 0.729, 0.317], [2.128, 8.926, 2.419], [4.528, 8.898, 7.45], [9.674, 6.64, 4.25], [9.987, 3.016, 9.667], [6.378, 6.386, 2.849], [0.646, 7.544, 6.949]]}}, "run_times": ["melt and quench on the learned potential PET-MAD-S 1.6, 4 runs (102 atoms): 7,183 to 7,709 s each on 4 vCPUs (AMD EPYC).", "r²SCAN+rVV10 relaxation in VASP, 6 runs (98 to 102 atoms): 390 to 1,342 s each on 16 vCPUs (AMD EPYC, Intel Xeon).", "r²SCAN response to a field in VASP, 4 runs (98 to 102 atoms): 1,341 to 3,204 s each on 16 vCPUs (AMD EPYC, Intel Xeon).", "r²SCAN+rVV10 force constants in VASP, 4 runs (98 to 102 atoms): 645 to 960 s each on 16 vCPUs (AMD EPYC, Intel Xeon).", "r²SCAN+rVV10 elastic constants in VASP, 6 runs (98 to 102 atoms): 778 to 1,539 s each on 16 vCPUs (AMD EPYC, Intel Xeon).", "HSE06 levels in VASP, 4 runs (98 to 102 atoms): 265 to 400 s each on 16 vCPUs (AMD EPYC).", "r²SCAN optical spectrum in VASP, 4 runs (98 to 102 atoms): 637 to 930 s each on 16 vCPUs (AMD EPYC, Intel Xeon).", "melt and quench on the learned potential PET-MAD-S 1.6 (with VASP's single points, to correct its pressure), 2 runs (98 to 102 atoms): 5,608 to 13,471 s each on 4 vCPUs (AMD EPYC).", "r²SCAN response to a field in VASP (again, by damped steps, as the Born charges had missed their sum rule) (98 atoms): 3,726 s on 16 vCPUs (AMD EPYC)."]}